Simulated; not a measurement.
{"film": "amorphous In–Zn oxide (In:Zn = 1:1)", "defect": "one added H", "method": "Plane-wave PAW DFT in VASP 6.6.1, with the potentials In_d, Ga_d_GW, Zn, O and H, at 450 eV, in a periodic amorphous cell of about 72 metal atoms, made self-consistent at the one k-point (¼, ¼, ¼). Each run begins with a rough one in PBEsol, which in a charged cell gives a BRMIX warning, as it starts from neutral atoms. Every run is a single point at a structure that r²SCAN relaxed in our DFT code, in a cell that a learned potential had quenched. A defect's structure is a minimum from a search about one site. It needn't be the lowest there, nor its charge the stable one. The cell has one defect for about 100 O, and a uniform background cancels any charge. Its O are matched to the perfect film's by the least movement, which also names any vacant site, and a distance from the defect is from the nearest of that site and its H. r²SCAN and LAK are meta-GGAs, and HSE06 is a screened hybrid. A quadrupole coupling, as NMR sees it, is C_Q = eQV_zz/h, where V_zz is the largest principal value in size of the electric field gradient at the nucleus, with the atoms at rest and no spin. η is that tensor's asymmetry, from 0 to 1, and near 1 the sign of C_Q means little. Q is 2.85783 for ²H, −25.58 for ¹⁷O, 772 for ¹¹⁵In, 107 for ⁷¹Ga and 122 for ⁶⁷Zn, in mb (Pyykkö, Mol. Phys. 116, 1328, 2018), the last good to 8%. The cores are frozen, so their polarisation is left out. The atoms described are any H, any hydroxyl's O, the nearest metal to any H on metal and, where electrons are trapped, the nearby metal or pair of metals whose spheres gain most s electrons in r²SCAN. Beside an H, those must also match the metals that hold the electrons in our DFT code. If that leaves no O or no metal, the most changed one is added, which is that within 4 Å whose 1s level the defect moves most, up or down. In, Ga and Zn count as bonded to O within 2.65, 2.35 and 2.5 Å, and to H within 2.45, 2.2 and 2.25, and H to O within 1.3.", "film's_making": "The film is modelled by 7 cubic, periodic and stoichiometric cells of 162 atoms, with no surface and no hydrogen of their own. A learned potential cooled each from a melt, at 10 K/ps from 1,900 to 700 K, at no pressure. 5 more of this film's cells were dropped for beginning to crystallise. r²SCAN relaxed the cells to zero pressure, though a cube keeps a shear stress of about 1 GPa, and aged them: it put a vacancy (neutral, and +2) or a proton at each O, or a hydride beside each metal atom, relaxed, undid that and relaxed again, and kept any form that was over 0.04 eV lower with no O–O or metal–metal bond. A wider search can still find lower ones. A sputtered or ALD film isn't made so, and its structure may differ.", "known_errors": "Against PySCF's r²SCAN with all electrons in 11 small molecules, the gradients at In, Ga and Zn were on average 10 to 12% too small with the usual potentials, and 2 to 4% with semicore ones, which free the next s and p shells. With either they were about 4% too small at O, and 3% too large at H. In four cells of amorphous InGaZnO₄, semicore potentials raised In's by 10%, Ga's by 9% and Zn's by 4%. No value here is corrected for that. In five defects' cells with the usual potentials, a cutoff of 600 eV or four k-points moved an element's in r²SCAN by under 1% on average. No larger cell was tried, and no second code has repeated a film.", "lab_check": "Against seven measured couplings of Zn, Ga and O in crystalline oxides and hydroxides, r²SCAN's median miss was 20%, which misses our bar of 15%, LAK's 20% and HSE06's 18%. r²SCAN's were 20 to 26% too small at three Ga, 43% at the one Zn, and up to 17% too large at three O. With semicore potentials, which we tried afterwards, its median miss was 18%. We found none at In or H, or in a film.", "series": "Quadrupole couplings: added H atoms in amorphous In–Zn oxide (In:Zn = 1:1)", "cell": {"name": "cell 5, site 148", "atoms_with_no_defect": "In36 Zn36 O90", "side_Å": 12.79, "film's_density_g/cm³": 6.32}, "charge": "−1", "hydrogen_is": "H on metal", "atoms_within_4_Å_of_the_defect_or_described_below,_by_their_numbers_in_this_cell,_xyz_in_Å": "H 162: 0.00 0.00 0.00; In 29: 0.84 -0.59 -1.57; Zn 71: -1.59 -1.20 0.10; In 22: -0.87 1.97 -0.15; O 145: 2.26 0.86 -0.79; O 99: -2.48 0.58 0.09; O 86: -1.14 -0.81 -2.25; O 128: -0.23 -2.69 0.27; O 148: -0.16 2.04 1.81; O 157: -1.61 -0.98 2.18; O 151: 1.71 -0.48 2.36; In 13: -0.14 0.22 3.00; O 140: -0.44 2.01 -2.22; In 30: 3.21 0.42 1.00; In 11: 1.50 -2.62 1.69; In 2: 1.66 2.31 -2.12; O 134: 1.70 -2.39 -2.12; Zn 64: -3.03 0.45 1.99; O 126: 0.99 3.59 -0.31; O 89: 1.75 0.39 -3.34; O 131: 3.35 -1.68 0.61", "about_this_form": ["This form came from a search for H on metal, which usually isn't the lowest at this charge: in r²SCAN a hydroxyl beside a metal–metal bond is often lower.", "The film doesn't go back once this defect is undone, so its changes include a lasting rearrangement."], "nuclei": [{"nucleus": "²H of atom 162", "is": "an H on metal", "neighbours_(and_how_many_O_each_metal_has)": "In at 1.88 Å (4 O), Zn at 1.99 Å (5 O), In at 2.16 Å (5 O); nearest O at 2.54 and 2.54 Å", "C_Q_MHz": {"r²SCAN": 0.032, "LAK": 0.033, "HSE06": 0.032}, "η": {"r²SCAN": 0.46, "LAK": 0.47, "HSE06": 0.5}}, {"nucleus": "¹⁷O of atom 145", "is": "the most changed O within 4 Å", "neighbours_(and_how_many_O_each_metal_has)": "In at 2.06 Å (5 O), In at 2.08 Å (5 O), In at 2.17 Å (4 O)", "from_the_defect_Å": 2.54, "in_the_perfect_film": "In at 2.11 Å (5 O), In at 2.11 Å (5 O), In at 2.13 Å (5 O)", "moved_from_there_Å": 0.65, "in_the_perfect_film_in_r²SCAN": {"C_Q_MHz": 3.57, "η": 0.27}, "C_Q_MHz": {"r²SCAN": 5.2, "LAK": 4.8, "HSE06": 5.48}, "η": {"r²SCAN": 0.62, "LAK": 0.61, "HSE06": 0.64}}, {"nucleus": "¹¹⁵In of atom 29", "is": "the nearest metal to an H on metal", "neighbours": "O at 2.07, 2.11, 2.17 and 2.22 Å; H at 1.88 Å; nearest metal Zn at 3.01 Å", "from_the_defect_Å": 1.88, "in_the_perfect_film": "O at 2.08, 2.10, 2.10, 2.11 and 2.23 Å; nearest metal Zn at 3.10 Å", "moved_from_there_Å": 0.1, "in_the_perfect_film_in_r²SCAN": {"C_Q_MHz": 93, "η": 0.96}, "C_Q_MHz": {"r²SCAN": 243, "LAK": 241, "HSE06": 256}, "η": {"r²SCAN": 0.45, "LAK": 0.46, "HSE06": 0.45}}], "other_atoms_within_4_Å": {"columns": "the atom (and its neighbours), its distance from the defect in Å, C_Q in MHz in the perfect film in r²SCAN, the same here in r²SCAN, LAK and HSE06, and η here in r²SCAN", "rows": ["Zn 71 (5 O and 1 H, was 4 O) 1.99 -17.9 -19.5 -19.9 -20.0 0.38", "In 22 (5 O and 1 H, was 5 O) 2.16 -203 -189 -188 -198 0.31", "O 99 (InZn3) 2.55 -1.83 1.25 1.24 1.29 0.81", "O 86 (In2Zn2, was In2Zn) 2.65 2.66 1.73 1.57 1.88 0.22", "O 128 (In2Zn2, was In2Zn) 2.71 3.29 -2.92 -2.80 -3.13 0.76", "O 148 (In4) 2.74 -2.74 2.25 2.06 2.42 0.73", "O 157 (In2Zn2) 2.88 2.95 -3.17 -3.07 -3.29 0.95", "O 151 (In4) 2.95 -1.48 1.90 1.78 1.97 0.44", "In 13 (5 O) 3.01 105 -111 -110 -118 0.99", "O 140 (In2Zn2) 3.03 2.49 2.84 2.70 3.01 0.20", "In 30 (5 O) 3.39 177 -158 -157 -166 0.56", "In 11 (6 O) 3.46 -99 -105 -103 -112 0.87", "In 2 (5 O) 3.54 -299 -302 -298 -322 0.52", "O 134 (InZn2, was In2Zn2) 3.62 2.09 -2.17 -2.03 -2.33 0.79", "Zn 64 (4 O) 3.65 19.0 18.5 18.8 18.7 0.43", "O 126 (In4) 3.73 2.63 2.92 2.61 3.17 0.57", "O 89 (In2Zn2) 3.80 -2.23 -2.14 -2.04 -2.18 0.33", "O 131 (In3Zn) 3.80 2.22 1.96 1.83 2.00 0.85"]}, "run_times": ["r²SCAN ground state, with core levels and field gradients, in VASP, 2 runs (162 to 163 atoms): 674 to 1,143 s each on 16 vCPUs (AMD EPYC).", "LAK ground state, with core levels and field gradients, in VASP (163 atoms): 915 s on 16 vCPUs (AMD EPYC).", "HSE06 ground state, with core levels and field gradients, in VASP (163 atoms): 2,221 s on 16 vCPUs (Intel Xeon)."]}